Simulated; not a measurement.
{"formula": "K2LiAlF6", "space_group": "Fm-3m", "property": "effective masses", "method": {"name": "r²SCAN without spin–orbit coupling or phonons, as the bare bands' conductivity masses, averaged over each edge's carriers at 300 K", "program": "The DFT code and BoltzTraP2 26.3.1", "known_error": "We have no test on bands as narrow as its holes', whose masses depend strongly on the functional, and whose real carriers often hop as small polarons, while in our tests the electrons' masses of 12 semiconductors were 8% off HSE06's."}, "notes": ["The distance to the next band is the least at one k-point, among the states within 0.1 eV of the edge.", "The remaining notes are on the crystal's structure and ground state.", "The gap of a halide in r²SCAN is typically 25 to 35% too narrow, by our tests."], "values": {"electron_mass_mₑ": 0.57, "electron_density_of_states_mass_mₑ": 0.56, "effective_density_of_conduction_states_at_300_K_per_cm3": 1.1e+19, "conduction_bottom_at": "Γ", "distance_to_the_next_conduction_band_eV": 2.17, "hole_mass_mₑ": 4.2, "hole_density_of_states_mass_mₑ": 15, "effective_density_of_valence_states_at_300_K_per_cm3": 1.4e+21, "valence_top_at": "Γ", "distance_to_the_next_valence_band_eV": 0.0}, "structure": {"cell": {"a": 7.816}, "sites": [["K", "8c", 0.25, 0.25, 0.25], ["Li", "4a", 0, 0, 0], ["Al", "4b", 0.5, 0.5, 0.5], ["F", "24e", 0.2671, 0, 0]], "relaxed_in": "r²SCAN", "starting_structure": "a measured one from the Crystallography Open Database"}, "ground_state": {"method": "r²SCAN", "program": "dft", "energy_above_hull_meV_per_atom": 0, "magnetic_order": "none"}, "notes_on_the_results": {"notes": ["Three bands meet at the valence top."]}, "run_times": {"this_property": ["r²SCAN single point with band energies, 3 runs (10 atoms, 4×4×4 k-mesh): from 3 s (bands at 22 k-points) to 6 s (bands at 125 k-points) on 4 vCPUs (AMD EPYC), summing to 13 s.", "r²SCAN single point with band energies, 2 runs (10 atoms, 4×4×4 k-mesh, bands at 320 k-points): 6 to 8 s each on 16 vCPUs (AMD EPYC).", "BoltzTraP2, band interpolation and Boltzmann transport (10 atoms, 7 bands, 204 irreducible k-points): 8 s on 4 vCPUs (Intel Xeon).", "Together these used 5.1 vCPU-minutes."]}}